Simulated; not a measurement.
{"formula": "Hf2Ti3N4", "space_group": "P-3m1", "property": "plasma frequency and Fermi velocity", "method": {"name": "r²SCAN", "program": "The DFT code and BoltzTraP2 26.3.1", "known_error": "In our tests on 28 metals, its plasma frequencies missed the measured ones by 13% in the median and were mostly too high, most of all in the magnets Fe and FeSn, at 1.7 and 2.6 times the measured."}, "notes": ["BoltzTraP2 interpolated the bands from 1554 irreducible k-points. The sums over the Fermi surface are at 300 K, without spin–orbit coupling. The plasma frequency is Drude's, unscreened. All electrons are taken to have one mean free path λ, which isn't calculated. Correlations that make electrons heavier are left out."], "values": {"plasma_frequency_eV": 4.05, "rms_fermi_velocity_1e5_m_per_s": 4.42, "resistivity_times_mean_free_path_1e-16_ohm_m2": 13.9, "lowest_plasma_frequency_eV": 3.82, "highest_plasma_frequency_eV": 4.47, "resistivity_times_mean_free_path_along_best_axis_1e-16_ohm_m2": 11.5, "resistivity_times_mean_free_path_along_worst_axis_1e-16_ohm_m2": 15.4}, "structure": {"cell": {"a": 3.096, "c": 12.427}, "sites": [["Hf", "2d", "1/3", "2/3", 0.2047], ["Ti", "1a", 0, 0, 0], ["Ti", "2d", "1/3", "2/3", 0.5946], ["N", "2c", 0, 0, 0.3108], ["N", "2d", "1/3", "2/3", 0.9022]], "relaxed_in": "r²SCAN", "starting_structure": "a calculated one from the Alexandria database"}, "ground_state": {"method": "r²SCAN", "program": "dft", "energy_above_hull_meV_per_atom": 65, "magnetic_order": "none"}, "notes_on_the_results": {"notes": ["The plasma frequency is 3.82 eV in the ab plane and 4.47 along c, with a root mean square of 4.05. On their own k-mesh, these sums have 0.37 states per eV and atom at the Fermi level.", "The resistivity times λ is 15.4 × 10⁻¹⁶ Ω m² in the ab plane and 11.5 along c, with a harmonic mean of 13.9."]}, "run_times": {"this_property": ["r²SCAN single point with band energies (9 atoms, 676 k-points, bands at 100 k-points): 21 s on 4 vCPUs (AMD EPYC).", "r²SCAN single point with band energies, 6 runs (9 atoms, 676 k-points): from 9 s (bands at 216 k-points) to 22 s (bands at 1,554 k-points) on 16 vCPUs (AMD EPYC), summing to 77 s.", "BoltzTraP2, band interpolation and Boltzmann transport, 4 runs (9 atoms, 5 bands): from 4 s (216 irreducible k-points) to 17 s (1,554 irreducible k-points) on 4 vCPUs (AMD EPYC), summing to 32 s.", "Together these used 24 vCPU-minutes."]}}